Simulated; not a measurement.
{"series": "Permittivity and gap: rutile TiO₂ with 1 Mg for Ti in 16 formula units, made neutral, in the lowest arrangement found, stress-free", "what_changes": "what makes it neutral", "about": "These values are gathered from the members' own records, and the series may have further members that aren't given here. A pair of members is compared in the methods that have both. The methods disagree on it if two put it in opposite orders, each by more than any stated margin, and it's otherwise too close to tell if one is within that margin. Signs are counted likewise. A percentage is null where the mean size is within the margin. Agreement between methods doesn't show that they're right.", "quantities": [{"quantity": "1000 over the mean static permittivity", "methods_and_checks": ["DFT in VASP at 0 K, in small ordered cells, from structures that the learned potential PET-MAD proposed. Each functional has its own relaxations. A ferroelectric cell's permittivity is that of one frozen domain. So a dopant or strain that makes it more polar can lower it here, and yet raise it at room temperature, by bringing the Curie point nearer. No such permittivity has a check against measurements. Of the checks against measurements that bear on such cells, r²SCAN+rVV10 passed 1 and missed 3, as the members' records say. It missed the check of changes with doping and alloying. A doped cell is one arrangement in one shape of cell, either of which can decide the sign of a change. Undoped rutile TiO₂ is much too soft here. Its permittivity in r²SCAN+rVV10 is about 270 along a and 440 along c, against a measured 90 and 167 at room temperature, and 115 and 251 at 4 K (Samara and Peercy). So it probably turns polar too readily with strain or dopants. In PBEsol even the stress-free crystal distorts, by its vibration at (½, ½, ¼), which the real one doesn't."], "members": [{"member": "1 O vacancy", "note": "By formal charges, its ions' shifts give a polarisation in µC/cm² of 8.8 in r²SCAN+rVV10, 13.3 in PBEsol and 8.3 in the LDA. Its own record lists a doubt.", "r²SCAN+rVV10": 4.1, "PBEsol": 5.2, "LDA": 5.5}, {"member": "1 W for Ti", "note": "By formal charges, its ions' shifts give a polarisation in µC/cm² of 1 in r²SCAN+rVV10, 3.1 in PBEsol and 0 in the LDA. Its own record lists a doubt.", "r²SCAN+rVV10": 3.5, "PBEsol": 1.7, "LDA": 4.9}, {"member": "1 interstitial Mg", "note": "By formal charges, its ions' shifts give a polarisation in µC/cm² of 2.3 in r²SCAN+rVV10, 3.3 in PBEsol and 1.7 in the LDA. Its own record lists a doubt.", "r²SCAN+rVV10": 14.4, "PBEsol": 13.5, "LDA": 14.3}, {"member": "2 F for O", "note": "By formal charges, its ions' shifts give a polarisation in µC/cm² of 0 in r²SCAN+rVV10, 3.8 in PBEsol and 0 in the LDA. Its own record lists a doubt.", "r²SCAN+rVV10": 3.1, "PBEsol": 2.3, "LDA": 5.3}, {"member": "2 Sb for Ti", "note": "By formal charges, its ions' shifts give a polarisation in µC/cm² of 2.7 in r²SCAN+rVV10, 8.8 in PBEsol and 0.5 in the LDA. In r²SCAN+rVV10 a direction is too flat to resolve, so the value may be as low as 0. Its own record lists a doubt.", "r²SCAN+rVV10": 0.4, "PBEsol": 3.6, "LDA": 1.9}, {"member": "2 Ta for Ti", "note": "By formal charges, its ions' shifts give a polarisation in µC/cm² of 2.7 in r²SCAN+rVV10, 7 in PBEsol and 1.5 in the LDA. Its own record lists a doubt.", "r²SCAN+rVV10": 3.6, "PBEsol": 5.0, "LDA": 4.2}, {"member": "2 interstitial H", "note": "By formal charges, its ions' shifts give a polarisation in µC/cm² of 0 in r²SCAN+rVV10, 1.4 in PBEsol and 0 in the LDA. Its own record lists a doubt.", "r²SCAN+rVV10": 5.2, "PBEsol": 2.8, "LDA": 7.3}], "agreement": {"margin": 0.4, "all methods": {"on_each_member's_sign": {"agree": 6, "disagree": 0, "too_close_to_tell": 1}, "on_each_pair's_order": {"agree": 11, "disagree": 7, "too_close_to_tell": 3}}, "PBEsol against r²SCAN+rVV10": {"on_each_member's_sign": {"agree": 6, "disagree": 0, "too_close_to_tell": 1}, "on_each_pair's_order": {"agree": 13, "disagree": 5, "too_close_to_tell": 3}, "mean_difference": -0.0286, "mean_absolute_difference_as_percent_of_the_mean_size": 33.8, "mean_absolute_difference_in_changes_between_members_as_percent_of_their_mean_size": 53.8}, "LDA against r²SCAN+rVV10": {"on_each_member's_sign": {"agree": 6, "disagree": 0, "too_close_to_tell": 1}, "on_each_pair's_order": {"agree": 17, "disagree": 1, "too_close_to_tell": 3}, "mean_difference": 1.3, "mean_absolute_difference_as_percent_of_the_mean_size": 27.1, "mean_absolute_difference_in_changes_between_members_as_percent_of_their_mean_size": 21.4}}}, {"quantity": "the permittivity between fields of ±1 MV/cm along the most polarisable axis", "methods_and_checks": ["DFT in VASP at 0 K, in small ordered cells, from structures that the learned potential PET-MAD proposed. Each functional has its own relaxations. Of the checks against measurements that bear on such cells, r²SCAN+rVV10 passed none and missed 1, as the members' records say. A doped cell is one arrangement in one shape of cell, either of which can decide the sign of a change."], "members": [{"member": "1 O vacancy", "note": "Its own record lists a doubt.", "r²SCAN+rVV10": 140.0, "PBEsol": 170.0, "LDA": 117.0}, {"member": "1 W for Ti", "note": "The field switches it in PBEsol. Its own record lists a doubt.", "r²SCAN+rVV10": 220.0, "PBEsol": 293.0, "LDA": 199.0}, {"member": "1 interstitial Mg", "note": "Its own record lists a doubt.", "r²SCAN+rVV10": 83.2, "PBEsol": 89.3, "LDA": 85.3}, {"member": "2 F for O", "note": "Its own record lists a doubt.", "r²SCAN+rVV10": 149.0, "PBEsol": 188.0, "LDA": 122.0}, {"member": "2 Sb for Ti", "note": "Its own record lists a doubt.", "r²SCAN+rVV10": 228.0, "PBEsol": 303.0, "LDA": 215.0}, {"member": "2 Ta for Ti", "note": "The field switches it in PBEsol. Its own record lists a doubt.", "r²SCAN+rVV10": 247.0, "PBEsol": 319.0, "LDA": 225.0}, {"member": "2 interstitial H", "note": "Its own record lists a doubt.", "r²SCAN+rVV10": 210.0, "PBEsol": 270.0, "LDA": 183.0}], "agreement": {"margin": 6.8, "all methods": {"on_each_member's_sign": {"agree": 7, "disagree": 0}, "on_each_pair's_order": {"agree": 20, "disagree": 0, "too_close_to_tell": 1}}, "PBEsol against r²SCAN+rVV10": {"on_each_member's_sign": {"agree": 7, "disagree": 0}, "on_each_pair's_order": {"agree": 21, "disagree": 0}, "mean_difference": 50.7, "mean_absolute_difference_as_percent_of_the_mean_size": 27.8, "mean_absolute_difference_in_changes_between_members_as_percent_of_their_mean_size": 44.1}, "LDA against r²SCAN+rVV10": {"on_each_member's_sign": {"agree": 7, "disagree": 0}, "on_each_pair's_order": {"agree": 20, "disagree": 0, "too_close_to_tell": 1}, "mean_difference": -18.7, "mean_absolute_difference_as_percent_of_the_mean_size": 10.6, "mean_absolute_difference_in_changes_between_members_as_percent_of_their_mean_size": 15.9}}}, {"quantity": "the gap, in eV", "methods_and_checks": ["DFT in VASP at 0 K, in small ordered cells, from structures that the learned potential PET-MAD proposed. Each functional has its own relaxations, but for the hybrids and any G₀W₀, which are on the r²SCAN+rVV10 structures. Of the checks against measurements that bear on such cells, HSE06 passed 1 and missed none, as the members' records say. A doped cell is one arrangement in one shape of cell, either of which can decide the sign of a change."], "members": [{"member": "1 O vacancy", "note": "Its own record lists a doubt.", "r²SCAN+rVV10": 2.35, "PBEsol": 2.03, "LDA": 1.96, "HSE06": 3.55, "dielectric-dependent hybrid": 3.28}, {"member": "1 W for Ti", "note": "Its own record lists a doubt.", "r²SCAN+rVV10": 2.28, "PBEsol": 1.94, "LDA": 1.91, "HSE06": 3.46, "dielectric-dependent hybrid": 3.13}, {"member": "1 interstitial Mg", "note": "Its own record lists a doubt.", "r²SCAN+rVV10": 2.44, "PBEsol": 2.12, "LDA": 2.05, "HSE06": 3.64, "dielectric-dependent hybrid": 3.45}, {"member": "2 F for O", "note": "Its own record lists a doubt.", "r²SCAN+rVV10": 2.34, "PBEsol": 2.01, "LDA": 1.96, "HSE06": 3.54, "dielectric-dependent hybrid": 3.26}, {"member": "2 Sb for Ti", "note": "Its own record lists a doubt.", "r²SCAN+rVV10": 2.23, "PBEsol": 1.89, "LDA": 1.8, "HSE06": 3.41, "dielectric-dependent hybrid": 3.17}, {"member": "2 Ta for Ti", "note": "Its own record lists a doubt.", "r²SCAN+rVV10": 2.22, "PBEsol": 1.91, "LDA": 1.83, "HSE06": 3.4, "dielectric-dependent hybrid": 3.12}, {"member": "2 interstitial H", "note": "Its own record lists a doubt.", "r²SCAN+rVV10": 2.41, "PBEsol": 2.07, "LDA": 2.07, "HSE06": 3.61, "dielectric-dependent hybrid": 3.33}], "agreement": {"margin": 0.02, "all methods": {"on_each_member's_sign": {"agree": 7, "disagree": 0}, "on_each_pair's_order": {"agree": 16, "disagree": 2, "too_close_to_tell": 3}}, "PBEsol against r²SCAN+rVV10": {"on_each_member's_sign": {"agree": 7, "disagree": 0}, "on_each_pair's_order": {"agree": 19, "disagree": 0, "too_close_to_tell": 2}, "mean_difference": -0.329, "mean_absolute_difference_as_percent_of_the_mean_size": 14.1, "mean_absolute_difference_in_changes_between_members_as_percent_of_their_mean_size": 13.8}, "LDA against r²SCAN+rVV10": {"on_each_member's_sign": {"agree": 7, "disagree": 0}, "on_each_pair's_order": {"agree": 18, "disagree": 0, "too_close_to_tell": 3}, "mean_difference": -0.384, "mean_absolute_difference_as_percent_of_the_mean_size": 16.5, "mean_absolute_difference_in_changes_between_members_as_percent_of_their_mean_size": 29.4}, "HSE06 against r²SCAN+rVV10": {"on_each_member's_sign": {"agree": 7, "disagree": 0}, "on_each_pair's_order": {"agree": 19, "disagree": 0, "too_close_to_tell": 2}, "mean_difference": 1.19, "mean_absolute_difference_as_percent_of_the_mean_size": 51.3, "mean_absolute_difference_in_changes_between_members_as_percent_of_their_mean_size": 11.0}, "dielectric-dependent hybrid against r²SCAN+rVV10": {"on_each_member's_sign": {"agree": 7, "disagree": 0}, "on_each_pair's_order": {"agree": 17, "disagree": 1, "too_close_to_tell": 3}, "mean_difference": 0.924, "mean_absolute_difference_as_percent_of_the_mean_size": 39.8, "mean_absolute_difference_in_changes_between_members_as_percent_of_their_mean_size": 52.3}}}]}